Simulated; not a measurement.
{"formula": "KBr", "space_group": "Fm-3m", "property": "relaxed structure and ground state", "method": {"name": "BEEF-vdW", "program": "VASP 6.6.1", "in_general": "The crystal is relaxed with density functional theory in VASP, a plane-wave PAW code, using BEEF-vdW, a nonlocal van der Waals functional that was trained on molecules, solids and surfaces, with spin. DFT starts from a learned potential's guess (PET-MAD or PET-OMat) where that lies near the starting structure, and from the starting structure too where the guess goes far. A few collinear magnetic orders are tried wherever a moment survives, and the relaxation keeps the starting symmetry unless such an order lowers it. All this is at 0 K, for perfectly ordered crystals, without zero-point energy, spin–orbit coupling or a Hubbard U. VASP gives the energies, forces and stresses, and our own optimiser moves the atoms and the cell, with the stress corrected for the finite cutoff."}, "structure": {"cell": {"a": 6.766}, "sites": [["K", "4a", 0, 0, 0], ["Br", "4b", 0.5, 0.5, 0.5]], "relaxed_in": "BEEF-vdW", "starting_structure": "a measured one from the Crystallography Open Database", "before_relaxation": {"space_group": "Fm-3m", "cell": {"a": 6.585}, "sites": [["K", "4a", 0, 0, 0], ["Br", "4b", 0.5, 0.5, 0.5]]}}, "values": {"volume_Å3_per_atom": 38.72, "density_g_per_cm3": 2.55, "formation_energy_eV_per_atom": -1.851, "band_gap_eV": 4.4, "least_direct_gap_eV": 4.4, "magnetic_order": "none"}, "measured": ["Measured at an unlisted temperature: a = 6.600 Å (Wyckoff, Crystal Structures, volume 1, 1963; COD 9008650). The relaxed volume is 7.7% larger.", "The calculation began from the structure of COD 9009734 (the Crystallography Open Database).", "That cell is probably in kX units, and so 0.2% too short, which makes its volume 0.6% too small."], "notes_on_the_results": {"notes": ["Relaxed KBr: space group Fm-3m, 2 atoms in the primitive cell, 38.72 Å³ per atom, 2.55 g/cm³", "Neighbours: K has 6 Br at 3.38 Å [KBr₆ octahedron]. Br has 6 K at 3.38 Å.", "Formation energy: −1.851 eV per atom, from bcc K (space group Im-3m) and solid Br₂ (space group Cmce).", "Magnetism: no moments survive from a start with parallel spins.", "Band gap (BEEF-vdW): 4.40 eV, direct, at Γ."]}, "run_times": {"this_calculation": ["VASP, BEEF-vdW single point (2 atoms, 4×4×4 k-mesh, spin-polarised, light settings): 13 s on 16 vCPUs (AMD EPYC).", "The learned potential PET-OMat, finite-difference Hessian to precondition DFT's relaxation, 2 runs (2 atoms): 9 to 11 s each on 4 vCPUs (AMD EPYC).", "VASP, BEEF-vdW relaxation, 2 runs (2 atoms, 3 steps): 36 s (4×4×4 k-mesh) and 42 s (7×7×7 k-mesh) on 16 vCPUs.", "VASP, BEEF-vdW single point with band energies (2 atoms, 5×5×5 k-mesh, bands at 49 k-points): 36 s on 16 vCPUs (AMD EPYC).", "Together these used 35 vCPU-minutes."]}}